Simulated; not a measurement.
{"formula": "Pd9CuAg2", "space_group": "P4/mmm", "property": "electric field gradients and quadrupole couplings", "method": {"name": "r²SCAN", "program": "our DFT code", "known_error": "In our tests on 74 crystals, none a known magnet or with a U, 83 quadrupole couplings lay typically 10% from the measured ones, but small ones can be far off, and in four salts with nearly degenerate d orbitals Fe's Mössbauer splittings were mostly 1.6 to 3 times too large."}, "notes": ["The gradients are for atoms at rest. Vzz is the tensor's principal value of largest size. A coupling is the size of eQVzz/h, for the isotope's tabulated quadrupole moment Q (Stone, IAEA, INDC(NDS)-0833, 2021). A site's number counts its element's sites in the structure's order."], "caution": "Some of these results are doubtful; see the notes after them.", "structure": {"cell": {"a": 3.923, "c": 11.7}, "sites": [["Pd", "1a", 0, 0, 0], ["Pd", "2e", 0, 0.5, 0.5], ["Pd", "2g", 0, 0, 0.3289], ["Pd", "4i", 0, 0.5, 0.1581], ["Cu", "1c", 0.5, 0.5, 0], ["Ag", "2h", 0.5, 0.5, 0.3293]], "relaxed_in": "r²SCAN", "starting_structure": "a calculated one from the Alexandria database"}, "values": {"sites": {"Pd1": {"Vzz_1e21_V_per_m2": 1.76, "asymmetry": 0.0, "isotope": "105Pd", "quadrupole_coupling_size_MHz": 28.1, "highest_NQR_line_MHz": 8.44}, "Pd2": {"Vzz_1e21_V_per_m2": 2.27, "asymmetry": 0.52, "isotope": "105Pd", "quadrupole_coupling_size_MHz": 36.2, "highest_NQR_line_MHz": 10.4}, "Pd3": {"Vzz_1e21_V_per_m2": 2.48, "asymmetry": 0.0, "isotope": "105Pd", "quadrupole_coupling_size_MHz": 39.6, "highest_NQR_line_MHz": 11.9}, "Pd4": {"Vzz_1e21_V_per_m2": 2.01, "asymmetry": 0.5, "isotope": "105Pd", "quadrupole_coupling_size_MHz": 32.1, "highest_NQR_line_MHz": 9.21}, "Cu": {"Vzz_1e21_V_per_m2": -0.3, "asymmetry": 0.0, "Vzz_axis": "along c", "isotope": "63Cu", "quadrupole_coupling_size_MHz": 1.57, "highest_NQR_line_MHz": 0.785}, "Ag": {"Vzz_1e21_V_per_m2": 0.19, "asymmetry": 0.0}}}, "ground_state": {"method": "r²SCAN", "program": "our DFT code", "energy_above_hull_meV_per_atom": 9, "magnetic_order": "ferromagnetic", "kind_of_order_is_decided_in_this_method": false}, "notes_on_the_results": {"notes": ["The run for the nuclei lost most of the crystal's weak moments, so its values aren't those of the magnetic state.", "By Löwdin's projections, Cu's d orbitals hold 9.78 electrons, and dxy + dx²−y² − (dxz + dyz)/2 − dz² is 0.00, with z along the axis of Vzz. These counts move charge from anions to cations, so they compare only between sites with like neighbours, and to about 0.03 electron. A positive imbalance makes Vzz more positive, but uneven p orbitals, which aren't counted, often outweigh it.", "The gradient at Pd1, Pd2, Pd3 and Pd4 is what is left of large parts that cancel. In our repeats of gradients over 0.3 × 10²¹ V/m² that passed our other checks, our DFT code's and VASP's sizes differed by over a quarter at 3 of 36 sites of Pd and 12 of 55 of Pt.", "At Pd1, Pd2, Pd3, Pd4 and Ag, a coarser mesh of k-points may change the gradient by up to a quarter, or by 0.04 × 10²¹ V/m² where it is small.", "The remaining notes are on the crystal's structure and ground state.", "The magnetic order is undecided, since the lowest states are too close to rank with confidence. DFT often gives a metal weak moments that the real one lacks, so this one's may not be real."]}, "run_times": {"this_property": ["Our DFT code, r²SCAN single point with electric field gradients, 2 runs (12 atoms, spin-polarised): 22 s (486 k-points) and 82 s (1,024 k-points) on 16 vCPUs (AMD EPYC).", "Our DFT code, r²SCAN single point (12 atoms, 486 k-points, spin-polarised): 46 s on 16 vCPUs (AMD EPYC).", "Together these used 40 vCPU-minutes."]}}